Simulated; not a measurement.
{"material": "amorphous As₄₅Sb₁₃Te₄₂", "family": "chalcogenide glasses", "design": {"Ge": 0, "As": 45, "Sb": 13, "Si": 0, "Ga": 0, "chalcogens": {"Te": 100}}, "nominal_atomic_percent": {"As": 45, "Sb": 13, "Te": 42.0}, "method": "One small cell of this glass, which a learned potential quenched from the melt. r²SCAN-D3 in the DFT code relaxed the atoms without spin, in a cell whose volume the potential had set, and HSE06 was run on the result. A gap lies between a cell's highest filled and lowest empty levels at Γ. The gap without tail states leaves about four orbitals per hundred atoms out of each band. The formation energy is from the elements' crystals, with no correction. The quench is many orders of magnitude faster than any real melt's, and the glass has no hydrogen or pores, so a deposited film may be denser or lighter. This composition may crystallise or unmix when it is really melted. In tests r²SCAN-D3 lowered the potential's resting cells by 20 to 75 meV/atom, so the potential's structures are approximate. No glass with Sb and without Ge was compared with measurements. In such selenides this potential has given Sb four Se at 2.72 Å, where measured Ge–Ga–Sb–Se glasses have three at 2.58 Å, so this network may be its artefact.", "check_against_measurements": "None of these values has been checked against measurements.", "atoms_in_the_cell": {"As": 37, "Sb": 11, "Te": 34}, "shows_crystalline_order": false, "formation_energy_ev_per_atom": 0.082, "r2scan_gap_ev": 0.343, "r2scan_gap_without_tail_states_ev": 1.111, "hse06_gap_ev": 0.495, "hse06_gap_without_tail_states_ev": 1.414, "relaxation": {"converged": true, "steps": 15, "energy_change_ev": -2.484, "largest_force_left_ev_per_angstrom": 0.055}, "structure_from_the_learned_potential": {"cubic_cell_side_angstrom": 13.688, "positions_angstrom": {"As": [[9.323, 7.647, 0.894], [12.899, 9.153, 1.017], [3.327, 9.163, 11.248], [6.043, 0.817, 10.931], [5.937, 0.893, 2.986], [11.534, 7.281, 1.979], [12.753, 10.366, 3.194], [12.56, 7.317, 6.419], [0.984, 9.469, 4.44], [1.463, 8.434, 8.064], [0.21, 4.595, 1.418], [7.486, 10.774, 12.867], [11.264, 1.848, 6.503], [5.817, 4.825, 9.693], [4.972, 1.273, 0.735], [4.539, 13.435, 7.365], [4.828, 8.733, 9.238], [13.499, 9.676, 6.661], [3.336, 6.679, 11.479], [3.414, 9.811, 7.485], [3.082, 3.776, 3.001], [2.67, 1.816, 1.507], [3.851, 8.487, 5.385], [6.152, 1.287, 8.466], [3.956, 6.406, 9.09], [10.503, 3.875, 1.219], [4.582, 3.18, 8.214], [2.75, 9.992, 1.985], [12.482, 2.599, 2.055], [2.99, 3.0, 10.1], [0.289, 7.081, 4.361], [7.34, 9.887, 5.36], [11.932, 13.066, 9.218], [11.965, 5.606, 0.225], [10.534, 11.467, 6.205], [11.188, 4.353, 9.028], [3.586, 0.911, 11.285]], "Sb": [[9.305, 3.068, 12.53], [0.159, 12.678, 2.042], [11.007, 11.137, 0.304], [3.127, 1.62, 5.986], [8.653, 13.194, 7.127], [0.014, 4.617, 7.98], [8.557, 1.521, 2.504], [12.184, 13.317, 5.145], [8.562, 7.51, 9.411], [5.23, 2.999, 4.474], [10.241, 5.297, 3.928]], "Te": [[9.136, 12.749, 3.69], [7.797, 5.135, 8.033], [8.889, 0.435, 13.471], [7.936, 6.258, 2.608], [11.353, 10.531, 8.61], [9.743, 10.022, 11.723], [1.862, 11.571, 0.061], [0.698, 12.642, 6.743], [0.801, 6.024, 11.251], [12.84, 0.919, 0.006], [1.447, 3.806, 12.907], [7.598, 6.368, 11.831], [9.003, 2.796, 5.377], [9.075, 10.028, 2.103], [13.23, 12.497, 11.424], [2.451, 6.192, 5.613], [10.112, 7.691, 5.689], [6.073, 8.477, 12.981], [7.199, 10.849, 7.826], [11.775, 2.848, 11.159], [5.954, 3.621, 0.014], [9.441, 13.659, 9.835], [11.204, 6.758, 10.071], [2.968, 12.819, 9.4], [5.382, 10.18, 1.971], [0.845, 9.608, 10.334], [6.237, 7.548, 5.894], [5.243, 11.319, 4.553], [2.644, 13.605, 3.41], [1.898, 7.693, 1.127], [12.994, 3.527, 5.421], [5.933, 11.851, 10.961], [4.34, 5.473, 1.431], [0.927, 2.037, 8.803]]}}, "structure_relaxed_by_dft": {"cubic_cell_side_angstrom": 13.688, "positions_angstrom": {"As": [[8.918, 7.388, 1.374], [12.494, 9.197, 0.707], [3.446, 8.833, 11.425], [5.834, 0.525, 11.089], [5.986, 0.864, 3.003], [11.355, 7.297, 1.843], [12.433, 10.422, 2.835], [12.731, 7.437, 6.216], [0.841, 9.761, 3.963], [1.376, 8.405, 8.203], [13.582, 4.589, 1.433], [7.371, 10.809, 12.75], [11.533, 2.112, 6.67], [5.935, 4.869, 9.83], [4.922, 1.177, 0.82], [4.431, 13.517, 7.349], [4.814, 8.572, 9.291], [13.531, 9.777, 6.757], [3.465, 6.331, 11.496], [3.332, 9.807, 7.736], [3.304, 3.905, 3.057], [2.744, 1.929, 1.698], [3.722, 8.772, 5.506], [6.121, 1.06, 8.685], [3.982, 6.267, 9.037], [10.128, 4.079, 0.945], [4.772, 3.083, 8.579], [2.687, 9.806, 2.202], [11.952, 2.749, 2.025], [3.076, 2.9, 10.383], [0.283, 7.332, 4.011], [7.37, 9.614, 5.545], [12.204, 12.954, 9.25], [11.82, 5.674, 0.033], [10.629, 11.588, 5.884], [11.401, 4.348, 8.956], [3.397, 0.653, 11.291]], "Sb": [[9.118, 3.156, 12.293], [13.682, 12.813, 2.24], [10.834, 11.257, 13.564], [3.281, 1.963, 6.049], [8.64, 13.072, 6.828], [0.309, 4.738, 8.257], [8.463, 1.557, 2.19], [12.151, 13.661, 5.035], [8.645, 7.394, 9.17], [5.461, 3.077, 4.42], [10.342, 5.16, 4.206]], "Te": [[9.555, 12.92, 3.25], [7.913, 4.884, 8.145], [8.698, 0.477, 13.224], [7.8, 5.885, 3.249], [11.444, 10.539, 8.303], [9.478, 10.288, 11.325], [1.874, 11.636, 0.46], [0.885, 12.839, 6.233], [0.889, 5.95, 11.563], [12.584, 0.896, 0.286], [1.256, 3.576, 13.112], [8.425, 6.773, 11.968], [9.285, 2.858, 5.478], [8.79, 9.913, 2.24], [12.88, 12.245, 11.683], [2.368, 6.487, 5.419], [10.197, 7.641, 5.625], [6.271, 8.262, 12.774], [7.32, 10.798, 7.903], [11.759, 3.014, 11.202], [5.779, 3.358, 13.4], [9.751, 0.236, 9.324], [11.378, 6.887, 9.695], [2.721, 12.821, 9.257], [5.88, 9.949, 2.169], [0.953, 9.326, 10.596], [5.871, 7.432, 6.057], [5.671, 11.315, 4.573], [2.593, 0.136, 3.917], [2.183, 7.556, 1.046], [13.276, 3.753, 5.602], [5.524, 11.622, 11.071], [4.333, 5.467, 1.222], [1.041, 2.113, 8.964]]}}, "run_times": ["a learned potential's quench at 0.5 K/ps in LAMMPS, 4 melts to a run, 4 runs (400 atoms): 6,628 to 7,552 s each on 4 vCPUs (AMD EPYC).", "a learned potential's quench of 6 small cells in LAMMPS (80 atoms): 224 s on 4 vCPUs (AMD EPYC).", "r²SCAN-D3 relaxation, 6 runs (80 to 82 atoms): 207 to 632 s each on 16 vCPUs (AMD EPYC).", "r²SCAN-D3 single point, 6 runs (80 to 82 atoms): 12 to 27 s each on 16 vCPUs (AMD EPYC, Intel Xeon).", "HSE06 single point, 6 runs (80 to 82 atoms): 26 to 45 s each on 16 vCPUs (AMD EPYC)."]}